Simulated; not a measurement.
{"formula": "HfO2", "space_group": "P2_1/c", "property": "relaxed structure and ground state", "method": {"name": "rVV10", "program": "VASP 6.6.1", "in_general": "The crystal is relaxed with density functional theory in VASP, a plane-wave PAW code, using rVV10, a nonlocal van der Waals functional, with spin. DFT starts from a learned potential's guess (PET-MAD or PET-OMat) where that lies near the starting structure, and from the starting structure too where the guess goes far. A few collinear magnetic orders are tried wherever a moment survives, and the relaxation keeps the starting symmetry unless such an order lowers it. All this is at 0 K, for perfectly ordered crystals, without zero-point energy, spin–orbit coupling or a Hubbard U. VASP gives the energies, forces and stresses, and our own optimiser moves the atoms and the cell, with the stress corrected for the finite cutoff."}, "structure": {"cell": {"a": 5.179, "b": 5.231, "c": 5.366, "beta": 99.42}, "sites": [["Hf", "4e", 0.2242, 0.0409, 0.2919], ["O", "4e", 0.0523, 0.7427, 0.5215], ["O", "4e", 0.4312, 0.1697, 0.6534]], "relaxed_in": "rVV10", "starting_structure": "a measured one from the Crystallography Open Database", "before_relaxation": {"space_group": "P2_1/c", "cell": {"a": 5.118, "b": 5.186, "c": 5.284, "beta": 99.35}, "sites": [["Hf", "4e", 0.2245, 0.0397, 0.292], ["O", "4e", 0.0513, 0.7419, 0.5199], ["O", "4e", 0.4258, 0.1684, 0.6533]]}}, "values": {"volume_Å3_per_atom": 11.95, "density_g_per_cm3": 9.75, "formation_energy_eV_per_atom": -3.699, "band_gap_eV": 3.92, "least_direct_gap_eV": 3.99, "magnetic_order": "none"}, "measured": ["Measured at an unlisted temperature: a = 5.118 Å, b = 5.186 Å, c = 5.284 Å and β = 99.35° (Journal of Solid State Chemistry 179, 512, 2006; COD 1528988). The relaxed volume is 3.6% larger. In the measured cell, the relaxed fractional coordinates put every atom within 0.03 Å of its measured place."], "notes_on_the_results": {"notes": ["Relaxed HfO₂: space group P2_1/c, 12 atoms in the primitive cell, 11.95 Å³ per atom, 9.75 g/cm³", "Neighbours: Hf has 7 O at 2.06 to 2.28 Å. O1 has 4 Hf at 2.16 to 2.28 Å. O2 has 3 Hf (1 at 2.06, 1 at 2.08 and 1 at 2.16 Å). The shortest Hf–Hf distance is 3.35 Å.", "Formation energy: −3.699 eV per atom, from hcp Hf (space group P6_3/mmc) and O₂ molecules.", "Magnetism: no moments survive from a start with parallel spins.", "Band gap (rVV10): 3.92 eV, indirect, from Γ to the zone-boundary point k = (0.5, 0, 0). The least direct gap is 3.99 eV, at a point near k = (0.44, 0, 0.11). Here k is in the reciprocal axes of the conventional cell."]}, "run_times": {"this_calculation": ["VASP, rVV10 single point, 2 runs (12 atoms): 66 s (36 k-points, spin-polarised, light settings) and 3.9 min (144 k-points) on 16 vCPUs.", "The learned potential PET-OMat, finite-difference Hessian to precondition DFT's relaxation (12 atoms): 11 s on 4 vCPUs (AMD EPYC).", "VASP, rVV10 relaxation (12 atoms, 36 k-points, 4 steps): 2.6 min on 16 vCPUs (Intel Xeon).", "VASP, rVV10 single point with band energies (12 atoms, 72 k-points, bands at 186 k-points): 2.4 min on 16 vCPUs (AMD EPYC).", "Together these used 2.7 vCPU-hours."]}}